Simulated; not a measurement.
{"material": "amorphous Al₇₇Ti₁₄Hf₉ oxide", "nominal_atomic_percent": {"Al": 29.45, "Hf": 3.44, "O": 61.76, "Ti": 5.35}, "how_its_cells_were_made": "The learned potential PET-MAD-S 1.6 cooled 6 melts of about 102 atoms (starting temperature 3100 to 3700 K) at 69 to 82 K/ps, with its pressure corrected to DFT's, to 45% of their starting temperature, and then to 300 K in a few ps. VASP, in r²SCAN+rVV10 without spin, then relaxed each glass's atoms and volume at 0 K. Springs kept the hot anions from pairing. So fast a quench leaves more disorder than a real glass has, and the composition may really crystallise or unmix.", "cells": 6, "density": {"method": "The volume that VASP's r²SCAN+rVV10 gave after the learned potential's quench.", "known_error": "It was 4% from the measured density (root mean square) in 45 oxide glasses and dense films.", "g_per_cm3": 4.08}, "thermal_conductivity": {"method": "Calculated by the harmonic theory of Allen and Feldman, in r²SCAN+rVV10 without spin, by our plane-wave PAW DFT code. That relaxed each cell's atoms again at its volume, to 0.003 eV/Å, and found its force constants by perturbation theory, at 500 eV and Γ. They were interpolated to 4×4×4 wavevectors, with the long-ranged forces of the Born charges. A mode's diffusivity sums its couplings to the others by the heat flux, and we gave that sum's delta function a Gaussian's standard deviation of 1.4 meV, which is four spacings of the lower half of the modes. The modes have Bose–Einstein statistics, and the structure is frozen at every temperature. Anharmonicity, the long free paths of sound waves, any electrons' heat and a film's interfaces are left out.", "known_error": "It usually reads low, and it failed its check on films. For about 55 bulk oxide glasses at room temperature, it gave a median 0.8 of the measured value, and 0.65 to 1.1 for eight in ten. About a quarter of those were measured as diffusivities, which we multiplied by our own heat capacities. For 19 oxide and nitride films the median was 0.8 too, but that range was 0.5 to 1.6, and it predicted the changes between one laboratory's films no better than assuming none. In–Zn and In–Ga–Zn oxides read 0.45 to 0.75, and no oxide of Hf or Zr could be checked. Other temperatures are nearly unchecked, and the cold values can be much lower still, as Si₃N₄'s was at 100 K.", "numerical_tests": "In tests on three to fourteen oxide cells each, other k-points, a higher cutoff or HSE06 moved the value at 300 K by under 2%. Twice the atoms moved Al₂O₃'s by 2%, and SiO₂'s by −1 ± 8%. VASP's force constants, with our own sum, agreed within 3% in two cells.", "at_300_k_w_per_m_k": 1.3, "its_standard_error_over_the_cells": 0.02, "by_cell_at_300_k_w_per_m_k": {"1": 1.33, "2": 1.35, "3": 1.18, "4": 1.3, "5": 1.32, "6": 1.31}, "thermal_diffusivity_at_300_k_mm2_per_s": 0.508, "by_temperature_w_per_m_k": {"100 K": 0.484, "150 K": 0.774, "200 K": 1.0, "250 K": 1.17, "300 K": 1.3, "400 K": 1.46, "500 K": 1.56, "600 K": 1.61}}, "minimum_thermal_conductivity": {"method": "Cahill and Pohl's formula, for comparison, with the speeds of sound from Voigt's averages of VASP's r²SCAN+rVV10 elastic constants. For those a learned potential proposed how the ions follow a strain.", "known_error": "For about 75 oxides and nitrides, the value at 300 K was a median 1.0 times the measured one, and 0.7 to 1.6 for eight in ten. Such cells' Young's moduli average about a fifth under the measured ones, so the speeds are probably a tenth low.", "longitudinal_and_transverse_speeds_km_per_s": [7.32, 3.93], "at_300_k_w_per_m_k": 1.4, "at_high_temperature_w_per_m_k": 1.7}, "thermodynamics": {"method": "Our harmonic sums over the same r²SCAN+rVV10 modes of our DFT code, at constant volume.", "known_error": "They weren't checked against measurements. They leave out anharmonicity, expansion, the glass transition and the configurational entropy.", "heat_capacity_j_per_g_k": {"100 K": 0.188, "150 K": 0.327, "200 K": 0.449, "250 K": 0.549, "300 K": 0.626, "400 K": 0.731, "500 K": 0.794, "600 K": 0.834}, "vibrational_entropy_at_300_k_j_per_k_and_mole_of_atoms": 14.1, "zero_point_energy_mev_per_atom": 86.5}, "vibrations": {"method": "Our sums over the same harmonic r²SCAN+rVV10 modes and Allen–Feldman diffusivities of our DFT code, with the cells pooled. A participation ratio is 1 where all atoms share a mode's energy equally.", "known_error": "They weren't checked against measurements. In four cells of various glasses, VASP's wavenumbers agreed within about 5 cm⁻¹ (root mean square). So small a cell describes the lowest band poorly, and overstates a localised mode's participation ratio.", "columns": ["per cent of the modes", "their mean diffusivity in mm²/s", "per cent of the conductivity at 300 K", "their mean participation ratio at Γ", "per cent of the infrared intensity at Γ, by the Born charges of every cell"], "by_wavenumber_per_cm": {"0 to 100": [3.2, 0.974, 9.2, 0.16, 0.5], "100 to 200": [11.3, 0.593, 18.9, 0.37, 2.7], "200 to 300": [14.8, 0.573, 22.2, 0.48, 6.3], "300 to 400": [14.9, 0.542, 19.0, 0.48, 12.1], "400 to 500": [13.0, 0.472, 12.5, 0.46, 15.8], "500 to 600": [12.4, 0.395, 8.4, 0.42, 19.0], "600 to 700": [11.2, 0.312, 4.9, 0.37, 19.7], "700 to 800": [8.8, 0.274, 2.7, 0.29, 13.0], "800 to 900": [7.4, 0.275, 1.8, 0.22, 7.8], "900 to 1000": [2.6, 0.216, 0.4, 0.1, 2.5], "1000 to 1100": [0.4, 0.082, 0.0, 0.03, 0.7]}}, "dielectric_response": {"method": "Perturbation theory in r²SCAN+rVV10 by our DFT code, on a shifted 2×2×2 mesh, with the ions' part from the harmonic modes at Γ. One soft mode can dominate that part in a cell, so these are medians over every cell.", "known_error": "These weren't themselves checked against measurements. In 356 oxide cells both constants were a median 2% above those of a method in VASP, whose static constant erred by about 25% against measured oxides. That one was 1.6 to 1.8 times too high for five of nine films with much La or Zr, and only 0.4 to 0.6 of the four highest measured constants, those of Nb₂O₅, SrTa₂O₆, LaLuO₃ and a bismuth borate.", "electronic_dielectric_constant": 3.41, "static_dielectric_constant": 12.5, "mean_born_charges_e": {"Al": 2.92, "Hf": 4.66, "O": -2.03, "Ti": 4.33}}, "run_times": ["r²SCAN+rVV10 relaxation, perturbation theory with a field and Allen–Feldman sums in our DFT code, 6 runs (102 atoms): 378 to 493 s each on 16 vCPUs (AMD EPYC)."]}